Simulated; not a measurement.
{"formula": "Hf2PtN", "space_group": "Cmcm", "property": "orbital make-up of the electronic states", "method": {"name": "r²SCAN, with Löwdin's projections of the states", "program": "our DFT code", "known_error": "In our tests on 61 crystals, our DFT code and VASP agreed within 0.05 eV on a centre and 1 point on a share nine times in ten, but another choice of orbitals often changes a share by 10 to 60% of itself, and typically moves a centre by 0.1 eV, or by 0.3 for an early metal's d and 0.7 for a metal's p."}, "notes": ["Our DFT code projects the states on free atoms' orbitals, made orthogonal by Löwdin's method, and our own script averages over energy, so counts and shares are approximate.", "A shell's centre is the mean energy of the middle 80% of its filled states, over all its element's atoms, and its marks are the means around their 10% and 90% points. Its count includes its share of the bonds, so a formally empty shell has one too.", "What a shell has below the lowest energy that is counted, as in the 2s bands of N, O and F, is left out, so its count can be short.", "Energies are from the Fermi level, and states are counted down to −12 eV. A shell may have gaps between its marks, so its centre is a mean and needn't be a level. Weight in a distant band can pull a mark far out, and the centre too.", "Densities of states are of both spins, and are converged to about 5%, except beside narrow peaks and in dips. Those at the Fermi level are averaged over about 0.1 eV, so beside a steep edge they take in its tail.", "The rest of the states lies in shells that aren't named, such as most elements' outer s, or in no orbital, as between the atoms. Most metals' empty p shells aren't projected on, so their neighbours' counts and shares take in part of that weight.", "These states are calculated without spin–orbit coupling, which would split Hf 5d and Pt 5d."], "values": {"filled_shells": {"Hf 5d": {"electrons_per_atom": 2.7, "centre_eV": -3.17, "lower_mark_eV": -6.4, "upper_mark_eV": -0.4}, "Pt 5d": {"electrons_per_atom": 8.9, "centre_eV": -3.63, "lower_mark_eV": -5.3, "upper_mark_eV": -1.8}, "N 2p": {"electrons_per_atom": 4.1, "centre_eV": -5.39, "lower_mark_eV": -7.0, "upper_mark_eV": -3.5}}, "states_at_the_fermi_level_per_eV_per_atom": 0.6, "mean_states_per_eV_per_atom_in_ranges_from_the_fermi_level": {"−1.5 to 0 eV": 0.52, "−0.3 to 0 eV": 0.6, "0 to 0.3 eV": 0.51, "0 to 1.5 eV": 0.36}, "shares_at_the_fermi_level_percent": {"Hf 5d": 64, "Pt 5d": 15, "N 2p": 4, "the rest": 17}, "states_at_the_fermi_level_per_eV_per_atom_of_its_element": {"Hf 5d": 0.77, "Pt 5d": 0.36, "N 2p": 0.1}}, "structure": {"cell": {"a": 3.171, "b": 16.767, "c": 4.504}, "sites": [["Hf", "4c", 0, 0.1003, 0.25], ["Hf", "4c", 0, 0.2912, 0.25], ["Pt", "4c", 0, 0.4533, 0.25], ["N", "4c", 0, 0.6984, 0.25]], "relaxed_in": "r²SCAN", "starting_structure": "a calculated one from the Alexandria database"}, "ground_state": {"method": "r²SCAN", "program": "our DFT code", "energy_above_hull_meV_per_atom": 118, "magnetic_order": "none"}, "notes_on_the_results": {"notes": ["Within 1.5 eV of the Fermi level the density of states, per eV and atom and averaged over about 0.1 eV, is highest (0.64) at −0.10 eV. It stays above half of that from −1.38 to +0.42 eV. Within 1.5 eV of the Fermi level it is lowest (0.19) at +0.65 eV."]}, "run_times": {"this_property": ["Our DFT code, r²SCAN single point with density of states (8 atoms, 968 k-points, 6,615-point k-mesh for the density of states): 59 s on 16 vCPUs (Intel Xeon)."]}}